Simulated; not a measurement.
{"formula": "La(OH)3", "space_group": "P6_3/m", "property": "electric field gradients and quadrupole couplings", "method": {"name": "r²SCAN", "program": "dft", "known_error": "In our tests on 74 crystals, 83 quadrupole couplings of various elements lay typically 10% from the measured ones, and within 25% four times in five, though small ones can be far off."}, "notes": ["The gradients are for atoms at rest. Vzz is the tensor's principal value of largest size. A coupling is the size of eQVzz/h, for the isotope's tabulated quadrupole moment Q (Stone, IAEA, INDC(NDS)-0833, 2021).", "Our tests had no ²H. Where water or a CH₃, NH₃ or NH₄ group turns, a measured coupling is an average, and can be far smaller.", "The remaining notes are on the crystal's structure and ground state.", "The gap in r²SCAN is typically 20 to 30% too narrow, by our tests."], "structure": {"cell": {"a": 6.552, "c": 3.84}, "sites": [["La", "2c", "1/3", "2/3", 0.25], ["O", "6h", 0.3913, 0.082, 0.25], ["H", "6h", 0.2762, 0.1324, 0.25]], "relaxed_in": "r²SCAN", "starting_structure": "a calculated one from the Materials Project"}, "values": {"sites": {"La": {"Vzz_1e21_V_per_m2": -5.17, "asymmetry": 0.0, "Vzz_axis": "along c", "isotope": "139La", "quadrupole_coupling_size_MHz": 25.8, "highest_NQR_line_MHz": 5.52}, "O": {"Vzz_1e21_V_per_m2": 13.1, "asymmetry": 0.05, "isotope": "17O", "quadrupole_coupling_size_MHz": 8.08, "highest_NQR_line_MHz": 2.42}, "H": {"Vzz_1e21_V_per_m2": 4.56, "asymmetry": 0.01, "isotope": "2H", "quadrupole_coupling_size_MHz": 0.315, "highest_NQR_line_MHz": 0.237}}}, "measured": ["The measured quadrupole coupling of its La atoms is 22 MHz, for ¹³⁹La, by nuclear magnetic resonance, on a powder (Spencer Noakes, thesis, 2013)."], "ground_state": {"method": "r²SCAN", "program": "dft", "energy_above_hull_meV_per_atom": 0, "magnetic_order": "none"}, "notes_on_the_results": {"notes": ["The remaining notes are on the crystal's structure and ground state.", "The crystal's relaxation began in space group P1 with 14 atoms in the primitive cell, and ended within 0.03 Å of the higher symmetry of space group P6_3/m."]}, "run_times": {"this_property": ["r²SCAN single point with electric field gradients (14 atoms, 288 k-points): 17 s on 16 vCPUs (Intel Xeon)."]}}